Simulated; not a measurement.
{"material": "amorphous Ge₄₂Si₁₄Te₂₇Se₁₇", "nominal_atomic_percent": {"Ge": 42.0, "Se": 17.0, "Si": 14.0, "Te": 27.0}, "how_its_cells_were_made": "A learned potential (a NEP) cooled 6 melts of about 100 atoms (starting temperature 1200 K) at 0.7 K/ps, under 0.3 GPa, and another, PET-MAD, annealed them. VASP, in r²SCAN+rVV10 without spin, then relaxed each glass's atoms and volume at 0 K. The melts were cooled under a load, which was chosen to bring six trial glasses near their measured densities. So fast a quench leaves more disorder than a real glass has, and the composition may really crystallise or unmix.", "cell": "Number 5 of 6. One cell's values scatter about the glass's.", "atoms_in_the_cell": {"Ge": 42, "Se": 17, "Si": 14, "Te": 27}, "structure": {"method": "A learned potential's quench, last relaxed in r²SCAN+rVV10 by our DFT code.", "cubic_cell_side_angstrom": 14.218, "positions_angstrom": {"Ge": [[7.31, 11.02, 9.91], [1.31, 14.12, 0.35], [1.29, 11.69, 10.47], [0.76, 4.6, 8.51], [1.38, 3.7, 10.8], [10.96, 9.61, 7.42], [12.68, 8.11, 6.36], [11.91, 9.99, 11.2], [6.63, 1.61, 8.67], [0.97, 0.39, 7.77], [4.78, 12.96, 12.57], [3.02, 6.23, 3.17], [10.4, 3.33, 3.61], [10.65, 1.34, 0.64], [9.88, 10.06, 12.58], [3.98, 7.12, 7.54], [8.7, 1.77, 2.54], [0.89, 5.08, 2.1], [11.53, 6.53, 3.89], [9.66, 8.18, 8.91], [11.7, 1.56, 11.12], [0.58, 12.31, 6.31], [4.03, 0.21, 10.68], [6.69, 10.02, 7.75], [8.65, 0.32, 4.72], [11.29, 14.0, 12.99], [9.77, 10.45, 5.47], [5.31, 10.91, 11.32], [10.08, 8.62, 3.8], [2.63, 1.86, 3.52], [10.38, 12.75, 4.84], [14.2, 11.22, 8.48], [4.26, 9.61, 7.91], [12.85, 7.8, 10.5], [3.08, 3.54, 7.98], [12.06, 5.02, 0.12], [5.51, 5.38, 2.87], [13.98, 10.8, 12.22], [3.27, 10.2, 10.14], [11.84, 11.15, 9.07], [12.72, 2.38, 3.39], [1.67, 14.12, 10.14]], "Se": [[2.88, 2.74, 0.97], [6.42, 9.7, 0.46], [11.55, 12.93, 2.72], [10.88, 9.6, 1.77], [3.8, 7.73, 13.08], [7.34, 5.95, 4.3], [10.36, 5.24, 2.06], [8.24, 12.87, 0.48], [5.18, 14.07, 1.9], [3.56, 6.36, 9.77], [7.09, 7.56, 11.52], [5.71, 3.03, 3.41], [13.65, 6.99, 2.91], [0.81, 5.15, 12.71], [7.86, 0.86, 10.81], [10.89, 6.87, 13.03], [6.29, 9.53, 4.02]], "Si": [[5.68, 8.97, 12.65], [13.06, 0.06, 3.81], [7.69, 7.86, 0.99], [4.99, 2.1, 1.43], [7.39, 10.79, 5.6], [9.85, 8.4, 0.09], [0.56, 7.28, 11.88], [8.56, 9.18, 10.81], [6.32, 13.98, 14.11], [1.86, 9.17, 4.67], [8.59, 12.95, 10.62], [9.46, 12.43, 12.76], [2.69, 8.04, 11.09], [7.82, 7.96, 3.35]], "Te": [[10.62, 13.43, 9.17], [6.5, 13.11, 5.18], [10.85, 4.81, 5.75], [13.55, 2.49, 7.91], [7.6, 7.56, 7.47], [13.23, 12.5, 14.06], [3.26, 10.93, 5.91], [11.27, 6.12, 9.3], [2.87, 11.89, 13.92], [6.49, 5.72, 0.44], [8.58, 1.95, 6.77], [13.24, 2.13, 0.9], [5.1, 4.82, 6.89], [1.22, 13.62, 3.18], [5.25, 13.5, 8.52], [1.98, 6.83, 5.72], [0.24, 8.58, 8.37], [12.36, 13.76, 6.22], [2.93, 8.78, 2.45], [13.7, 10.06, 4.7], [0.29, 1.45, 11.82], [0.64, 3.58, 4.34], [10.34, 3.3, 12.98], [0.19, 8.8, 13.86], [3.09, 1.4, 6.55], [4.07, 2.9, 10.57], [6.55, 2.24, 13.68]]}}, "density": {"method": "The volume that VASP's r²SCAN+rVV10 gave after the learned potential's quench.", "known_error": "It was about 4% under the measured density in 32 chalcogenide glasses and films.", "g_per_cm3": 4.76}, "thermal_conductivity": {"method": "Calculated by the harmonic theory of Allen and Feldman, in r²SCAN+rVV10 without spin, by our plane-wave PAW DFT code. That relaxed the cell's atoms again at its volume, to 0.003 eV/Å, and found its force constants by perturbation theory, at 300 eV and Γ. They were interpolated to 4×4×4 wavevectors, with the long-ranged forces of the Born charges. A mode's diffusivity sums its couplings to the others by the heat flux, and we gave that sum's delta function a Gaussian's standard deviation of 0.43 meV, which is four spacings of the lower half of the modes. The modes have Bose–Einstein statistics, and the structure is frozen at every temperature. Anharmonicity, the long free paths of sound waves, any electrons' heat and a film's interfaces are left out.", "known_error": "It usually reads low, and it failed its check on changes. For about 35 chalcogenide glasses and films at room temperature, it gave a median of about 0.75 of the measured value, and 0.6 to 1.15 for eight in ten. Most bulk selenides read about 0.7, as did Ge₂Sb₂Te₅, the best-measured film, while one laboratory's films and two Te-rich glasses mostly read high. It followed the changes among bulk Ge–Ga–Se glasses, but among like tellurides it did worse than assuming none. Other temperatures are unchecked, and many such glasses soften or crystallise below 600 K.", "at_300_k_w_per_m_k": 0.17, "along_x_y_and_z_at_300_k_w_per_m_k": [0.175, 0.165, 0.169], "by_temperature_w_per_m_k": {"100 K": 0.152, "150 K": 0.162, "200 K": 0.166, "250 K": 0.169, "300 K": 0.17, "400 K": 0.171, "500 K": 0.172, "600 K": 0.172}}, "dielectric_response": {"method": "Perturbation theory in r²SCAN+rVV10 by our DFT code, on one shifted k-point, with the ions' part from the harmonic modes at Γ. One soft mode can dominate that part in a cell.", "known_error": "These weren't checked against measurements, and defect levels in a quenched cell's gap can inflate them. In 99 chalcogenide cells the electronic constant was a median 6% above that of a method in VASP, and the static one 9%. In this cell, the program warned that the k-points may be too few for this response.", "electronic_dielectric_constant": 12.9, "static_dielectric_constant": 18.1, "mean_born_charges_e": {"Ge": 1.15, "Se": -1.95, "Si": 1.61, "Te": -1.4}}, "run_times": ["r²SCAN+rVV10 relaxation, perturbation theory with a field and Allen–Feldman sums in our DFT code (100 atoms): 921 s on 16 vCPUs (AMD EPYC)."]}